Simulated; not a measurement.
{"formula": "MgZnSe2", "space_group": "Cm", "property": "Pockels effect", "method": {"name": "r²SCAN perturbation theory for χ⁽²⁾, the Raman tensors and the Born charges, and r²SCAN+rVV10 finite displacements for the vibrations at Γ, in a clamped cell at 0 K and at low optical frequency", "program": "The DFT code, with our own scripts for combining those by Veithen, Gonze and Ghosez's formula", "known_error": "In our tests on ten bulk crystals with gaps over 1.5 eV in r²SCAN, a main entry was typically 16% from the measured one and 0.6 to 1.3 times it, but three or four times off against films of AlN and GaN, and other entries were rougher."}, "notes": ["r is in Voigt's notation, with x along a, y along b and z normal to both. Symmetry gives the entries that aren't listed, and all change sign in the inverted crystal.", "Each largest value is over all polarisations of the light and directions of the field. The field's sense, which isn't given, is the one that makes r positive, and its parts' signs follow that.", "A field E changes the refractive index n by −n³rE/2.", "The electrons' and the ions' parts are given for the six largest entries only.", "The remaining notes are on the crystal's structure and ground state.", "The gap in r²SCAN+rVV10 is typically 20 to 30% too narrow, by our tests."], "values": {"largest_r_pm_per_V": 1.62, "largest_n3r_pm_per_V": 19.2, "largest_n3r_over_the_permittivity_along_the_field_pm_per_V": 2.44, "of_the_largest_r": {"light_polarised": "at θ = 82° from z and φ = 0° from x", "field": "at θ = 77° from z and φ = 0° from x", "electrons_part_pm_per_V": 1.71, "ions_part_pm_per_V": -0.09, "clamped_permittivity_along_the_field": 7.87, "vibrations_that_give_most": [{"frequency_cm-1": 282, "part_pm_per_V": -0.17, "kinetic_energy": "77% on Mg and 23% on Se"}, {"frequency_cm-1": 93, "part_pm_per_V": 0.15, "kinetic_energy": "57% on Se, 29% on Zn and 14% on Mg"}, {"frequency_cm-1": 209, "part_pm_per_V": -0.06, "kinetic_energy": "57% on Se and 43% on Zn"}]}, "r_pm_per_V": {"r11": -1.48, "r23": 1.32, "r42": 1.11, "r31": 0.82, "r53": 0.8, "r21": 0.73, "r62": 0.64, "r13": -0.59, "r51": -0.53, "r33": -0.48}, "electrons_parts_pm_per_V": {"r11": -1.56, "r23": 1.26, "r42": 1.29, "r31": 0.91, "r53": 0.89, "r21": 0.68}, "ions_parts_pm_per_V": {"r11": 0.08, "r23": 0.06, "r42": -0.18, "r31": -0.09, "r53": -0.09, "r21": 0.04}, "refractive_indices_for_light_polarised": {"at θ = 5° from z and φ = 0° from x": 2.262, "at θ = 85° from z and φ = 180° from x": 2.28, "along b": 2.295}}, "structure": {"cell": {"a": 13.558, "b": 4.078, "c": 7.106, "beta": 99.82}, "sites": [["Mg", "2a", 0, 0, 0], ["Mg", "2a", 0.2461, 0, 0.7402], ["Zn", "2a", 0.4944, 0, 0.492], ["Zn", "2a", 0.7483, 0, 0.2495], ["Se", "2a", 0.1913, 0, 0.0683], ["Se", "2a", 0.4371, 0, 0.8005], ["Se", "2a", 0.6781, 0, 0.5452], ["Se", "2a", 0.932, 0, 0.3161]], "relaxed_in": "r²SCAN+rVV10", "starting_structure": "a calculated one from the Alexandria database"}, "ground_state": {"method": "r²SCAN+rVV10", "program": "dft", "energy_above_hull_meV_per_atom": 26, "magnetic_order": "none"}, "notes_on_the_results": {"notes": ["The electrons' response keeps r²SCAN's own gap, which is about 2.6 eV on its k-mesh, though a mesh can miss the band edges. The cell is clamped, as above its acoustic resonances, so the part that a piezoelectric strain adds is left out.", "The product n³r is largest for about the same light and field as r.", "The ratio of n³r to the clamped permittivity along the field is largest for about the same light and field as r."]}, "run_times": {"this_property": ["r²SCAN DFPT Raman tensors and χ⁽²⁾ with their ground state (8 atoms, 144 k-points, 405-point k-mesh for the density and further k-points of its own for the field's response): 6.0 min on 16 vCPUs (AMD EPYC).", "r²SCAN+rVV10 finite-difference Γ-point phonons with their ground state (8 atoms, 80 k-points): 85 s on 16 vCPUs (AMD EPYC).", "r²SCAN DFPT permittivity and Born charges with their ground state (8 atoms, 80 k-points, further k-points of its own for the field's response): 27 s on 16 vCPUs (AMD EPYC).", "Together these used 2.1 vCPU-hours."]}}